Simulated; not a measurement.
{"series": "SiBrI* → SiBr* + I*, on the clean faces of conductors", "what_changes": "the face", "about": "These values are gathered from the members' own records, and the series may have further members that aren't given here. A pair of members is compared in the methods that have both. The methods disagree on it if two put it in opposite orders, each by more than any stated margin, and it's otherwise too close to tell if one is within that margin. Signs are counted likewise. A percentage is null where the mean size is within the margin. Agreement between methods doesn't show that they're right.", "quantities": [{"quantity": "the reaction's energy, in eV", "methods_and_checks": ["Plane-wave PAW DFT. rev-vdW-DF2 made the structures and vibrations, from starts that learned potentials proposed, and r²SCAN+rVV10, optB88-vdW and RPBE are single points on those structures. optB88-vdW is close kin to rev-vdW-DF2, so their agreement shows little, and RPBE has no dispersion, so it binds large fragments too weakly. A star marks what is adsorbed. Each fragment is alone in its cell on a clean face, where a film that grows is crowded and rough. Energies are electronic, with no zero-point energy unless they say so. Against 9 binding energies of H, O and small molecules on Ru, Rh and Ir, derived from measurements, the mean absolute error was 0.33 eV (29% of the mean size) in rev-vdW-DF2, 0.49 (43%) in r²SCAN+rVV10, 0.33 (29%) in optB88-vdW and 0.29 (25%) in RPBE. In rev-vdW-DF2, all of them were too strong. RPBE's error is mostly that of NH₃ and two alkanes, which it binds too weakly or not at all. In rev-vdW-DF2, 7 differences between them of over 0.2 eV (0.61 on average) were 25% off, and 100% had the right sign. So rev-vdW-DF2 missed our pass mark (0.2 eV and 25%, with differences under 50% off and 85% right in sign). Trends between faces are barely tested. No measured case had a halogen, a precursor or a large ligand, or was on Mo or a compound."], "members": [{"member": "C49-TiSi₂(021)", "rev-vdW-DF2": -0.86, "r²SCAN+rVV10": -1.05, "optB88-vdW": -0.79, "RPBE": -0.98}, {"member": "C54-TiSi₂(111)", "rev-vdW-DF2": -0.14, "r²SCAN+rVV10": -0.1, "optB88-vdW": -0.04, "RPBE": -0.05}, {"member": "C54-TiSi₂(131)", "note": "SiBrI* is 0.81 eV higher in rev-vdW-DF2 in the lowest pose found with no bond past the usual limit.", "rev-vdW-DF2": 0.34, "r²SCAN+rVV10": 0.56, "optB88-vdW": 0.26, "RPBE": 0.36}, {"member": "HfSi(210)", "rev-vdW-DF2": -0.11, "r²SCAN+rVV10": -0.14, "optB88-vdW": -0.17, "RPBE": -0.23}, {"member": "Mo₃Si(110)", "rev-vdW-DF2": -0.14, "r²SCAN+rVV10": -0.2, "optB88-vdW": -0.11, "RPBE": -0.2}, {"member": "Mo₅Si₃(110)", "rev-vdW-DF2": -0.64, "r²SCAN+rVV10": -0.68, "optB88-vdW": -0.59, "RPBE": -0.56}, {"member": "NbSi₂(10-12)", "rev-vdW-DF2": -1.0, "r²SCAN+rVV10": -1.12, "optB88-vdW": -0.94, "RPBE": -0.96}, {"member": "ScSi(010)", "rev-vdW-DF2": -1.62, "r²SCAN+rVV10": -1.74, "optB88-vdW": -1.67, "RPBE": -1.48}, {"member": "TaSi₂(10-12)", "note": "I* moves an atom of the slab by 1.39 Å, so it doesn't simply lie on the face as that was cut.", "rev-vdW-DF2": -0.97, "r²SCAN+rVV10": -1.04, "optB88-vdW": -0.92, "RPBE": -0.73}, {"member": "TiSi(210)", "rev-vdW-DF2": 0.11, "optB88-vdW": 0.1, "RPBE": 0.15}, {"member": "ZrSi₂(021)", "rev-vdW-DF2": -1.05, "r²SCAN+rVV10": -1.12, "optB88-vdW": -0.96, "RPBE": -1.0}, {"member": "hexagonal MoSi₂(10-11)", "note": "SiBrI* moves an atom of the slab by 0.87 Å, so it doesn't simply lie on the face as that was cut. I* moves an atom of the slab by 0.85 Å, so it doesn't simply lie on the face as that was cut.", "rev-vdW-DF2": -0.58, "r²SCAN+rVV10": -0.69, "optB88-vdW": -0.48, "RPBE": -0.57}, {"member": "tetragonal MoSi₂(110)", "rev-vdW-DF2": -0.09, "r²SCAN+rVV10": -0.17, "optB88-vdW": -0.11, "RPBE": -0.15}, {"member": "tetragonal MoSi₂(112)", "note": "SiBr* moves distant atoms of the slab by up to 0.43 Å, so its energy may include a change of the face itself.", "rev-vdW-DF2": -0.29, "r²SCAN+rVV10": -0.35, "optB88-vdW": -0.22, "RPBE": -0.44}, {"member": "tetragonal WSi₂(112)", "rev-vdW-DF2": -0.29, "r²SCAN+rVV10": -0.34, "optB88-vdW": -0.29, "RPBE": -0.44}]}, {"quantity": "the barrier, as the rise from the reactants to the highest of them, the top and the products, in eV", "methods_and_checks": ["Plane-wave PAW DFT. rev-vdW-DF2 made the structures and vibrations, from starts that learned potentials proposed, and r²SCAN+rVV10, optB88-vdW and RPBE are single points on those structures. optB88-vdW is close kin to rev-vdW-DF2, so their agreement shows little, and RPBE has no dispersion, so it binds large fragments too weakly. A star marks what is adsorbed. Each fragment is alone in its cell on a clean face, where a film that grows is crowded and rough. Energies are electronic, with no zero-point energy unless they say so. Against 15 barriers of small molecules on Ru, Rh, Ir and NiAl, derived from measurements (three are those of functionals that match molecular beams, one of them RPBE), the mean absolute error was 0.41 eV (46% of the mean size) in rev-vdW-DF2, 0.50 (55%) in r²SCAN+rVV10, 0.35 (39%) in optB88-vdW and 0.16 (18%) in RPBE. On average rev-vdW-DF2 put the 7 from the gas 0.56 eV (77%) too low, the 5 splittings on the surface 0.29 eV (31%) too low and the 3 recombinations 0.28 eV (22%) too high. In rev-vdW-DF2, 29 differences between them of over 0.2 eV (0.87 on average) were 58% off, and 86% had the right sign. So rev-vdW-DF2 missed our pass mark (0.2 eV and 25%, with differences under 50% off and 85% right in sign). RPBE met it. Trends between faces are barely tested. No measured case had a halogen, a precursor or a large ligand, or was on Mo or a silicide."], "members": [{"member": "C49-TiSi₂(021)", "note": "On a rigid slab the saddle has no imaginary mode, so its lowest one is left out of the rates.", "rev-vdW-DF2": 0.0, "r²SCAN+rVV10": 0.01, "optB88-vdW": 0.0, "RPBE": 0.01}, {"member": "C54-TiSi₂(111)", "note": "On the lowest proposed path DFT found no saddle, and its start relaxed straight to the products.", "r²SCAN+rVV10": 0.26, "optB88-vdW": 0.23, "RPBE": 0.33}, {"member": "C54-TiSi₂(131)", "note": "The Si–I distance is already 3.28 Å in the minimum before this saddle, as such a bond is stretched in the reactant too. Further bonds part past its top. SiBrI* is 0.81 eV higher in rev-vdW-DF2 in the lowest pose found with no bond past the usual limit. On a rigid slab the saddle has no imaginary mode, so its lowest one is left out of the rates.", "rev-vdW-DF2": 0.34, "r²SCAN+rVV10": 0.56, "optB88-vdW": 0.26, "RPBE": 0.36}, {"member": "HfSi(210)", "r²SCAN+rVV10": 0.18, "optB88-vdW": 0.1, "RPBE": 0.14}, {"member": "Mo₃Si(110)", "rev-vdW-DF2": 0.14, "r²SCAN+rVV10": 0.18, "optB88-vdW": 0.16, "RPBE": 0.16}, {"member": "Mo₅Si₃(110)", "rev-vdW-DF2": 0.29, "r²SCAN+rVV10": 0.32, "optB88-vdW": 0.31, "RPBE": 0.33}, {"member": "NbSi₂(10-12)", "note": "On a rigid slab the saddle has no imaginary mode, so its lowest one is left out of the rates. The top moves an atom of the slab by 0.86 Å, so it doesn't simply lie on the face as that was cut.", "rev-vdW-DF2": 0.0, "r²SCAN+rVV10": 0.0, "optB88-vdW": 0.0, "RPBE": 0.09}, {"member": "ScSi(010)", "note": "In DFT a rough band between a minimum of the reactants and one of the products showed no saddle above both, so the top is the highest minimum on it. Further bonds part past its top. ", "rev-vdW-DF2": 0.17, "r²SCAN+rVV10": 0.2, "optB88-vdW": 0.16, "RPBE": 0.14}, {"member": "TaSi₂(10-12)", "note": "I* moves an atom of the slab by 1.39 Å, so it doesn't simply lie on the face as that was cut.", "rev-vdW-DF2": 0.02, "r²SCAN+rVV10": 0.03, "optB88-vdW": 0.03, "RPBE": 0.05}, {"member": "TiSi(210)", "r²SCAN+rVV10": 0.18, "optB88-vdW": 0.1, "RPBE": 0.15}, {"member": "ZrSi₂(021)", "rev-vdW-DF2": 0.11, "r²SCAN+rVV10": 0.19, "optB88-vdW": 0.15, "RPBE": 0.22}, {"member": "hexagonal MoSi₂(10-11)", "note": "SiBrI* moves an atom of the slab by 0.87 Å, so it doesn't simply lie on the face as that was cut. I* moves an atom of the slab by 0.85 Å, so it doesn't simply lie on the face as that was cut. On a rigid slab the saddle has no imaginary mode, so its lowest one is left out of the rates. ", "rev-vdW-DF2": 0.33, "r²SCAN+rVV10": 0.28, "optB88-vdW": 0.37, "RPBE": 0.23}, {"member": "tetragonal MoSi₂(110)", "note": "On the lowest proposed path DFT found no saddle, and its start relaxed straight to the products.", "rev-vdW-DF2": 0.07, "r²SCAN+rVV10": 0.07, "optB88-vdW": 0.09, "RPBE": 0.14}, {"member": "tetragonal MoSi₂(112)", "note": "SiBr* moves distant atoms of the slab by up to 0.43 Å, so its energy may include a change of the face itself.", "rev-vdW-DF2": 0.05, "r²SCAN+rVV10": 0.1, "optB88-vdW": 0.08, "RPBE": 0.07}, {"member": "tetragonal WSi₂(112)", "note": "The saddle's mode hardly changes the reacting Si–I distance, so it's mainly another motion, such as a turn, a slide or an approach to the slab.", "rev-vdW-DF2": 0.05, "r²SCAN+rVV10": 0.09, "optB88-vdW": 0.08, "RPBE": 0.07}]}]}